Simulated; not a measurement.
{"formula": "Bi2Ti2O7", "space_group": "Fd-3m", "property": "elastic stiffness", "method": {"name": "r²SCAN, from the stresses under strains of about 1% with the atoms relaxed, at 0 K", "program": "dft", "known_error": "In our tests of r²SCAN on semiconductors and insulators without moments, the bulk modulus was typically 6% from the measured one (167 crystals), and the shear modulus 4%, mostly too high (57)."}, "notes": ["The constants are the independent ones, in Voigt's notation.", "The first three moduli are a polycrystal's, as Hill's means of Reuss's and Voigt's bounds, and they give the sound speeds and the Debye temperature. The hydrostatic bulk modulus is a single crystal's, in the limit of zero pressure. The minimum conductivity is Cahill's estimate of what vibrations alone would carry in the same solid fully disordered, at high temperature, and isn't the crystal's.", "An elastically stable crystal can still have unstable vibrations.", "The values leave out spin–orbit coupling.", "The remaining notes are on the crystal's structure and ground state.", "With spin–orbit coupling a gap in r²SCAN is usually too narrow, so it needn't be nearer the real one than the gap without."], "structure": {"origin_choice": 2, "cell": {"a": 10.322}, "sites": [["Bi", "16c", 0, 0, 0], ["Ti", "16d", 0.5, 0.5, 0.5], ["O", "8a", 0.125, 0.125, 0.125], ["O", "48f", 0.4264, 0.125, 0.125]], "relaxed_in": "r²SCAN", "starting_structure": "a calculated one from the Materials Project"}, "values": {"bulk_modulus_GPa": 190, "shear_modulus_GPa": 81.2, "young_modulus_GPa": 213, "poisson_ratio": 0.31, "elastically_stable": true, "elastic_constants_GPa": {"C11": 308, "C12": 131, "C44": 76.8}, "density_g_per_cm3": 7.56, "hydrostatic_bulk_modulus_GPa": 190, "bulk_modulus_bounds_GPa": [190, 190], "shear_modulus_bounds_GPa": [81.0, 81.4], "universal_anisotropy_index": 0.02, "bulk_over_shear_modulus": 2.34, "young_moduli_along_x_y_z_GPa": [230, 230, 230], "linear_compressibilities_along_x_y_z_per_TPa": [1.75, 1.75, 1.75], "longitudinal_sound_speed_km_per_s": 6.29, "transverse_sound_speed_km_per_s": 3.28, "mean_sound_speed_km_per_s": 3.67, "debye_temperature_K": 471, "minimum_lattice_thermal_conductivity_W_per_m_K": 1.3}, "ground_state": {"method": "r²SCAN", "program": "dft", "energy_above_hull_meV_per_atom": 56, "magnetic_order": "none"}, "notes_on_the_results": {"notes": ["The remaining notes are on the crystal's structure and ground state.", "Another structure of this formula, one from the Materials Project in space group Pna2_1, lies 38 meV per atom below the crystal.", "Without spin–orbit coupling, a wide gap in r²SCAN of an oxide of Bi is typically within about 10% of the measured edge of absorption."]}, "run_times": {"this_property": ["r²SCAN relaxation in a fixed cell for the elastic constants, 2 runs (22 atoms, 4×4×4 k-mesh, 3 steps): 8 to 13 s each on 16 vCPUs (AMD EPYC).", "r²SCAN relaxation in a fixed cell for the elastic constants (22 atoms, 4×4×4 k-mesh, 1 step): 22 s on 4 vCPUs (Intel Xeon Platinum 8259CL).", "Together these used 7.1 vCPU-minutes."]}}